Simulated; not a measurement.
{"material": "amorphous BaO on GaP", "family": "amorphous insulators on silicon, germanium and other cubic channels", "design": {"channel": "GaP", "host": "Ba", "guest": null, "share": 0.5, "nitrogen": 0}, "what": "band alignment of amorphous BaO and GaP(001), as the mean of 8 stacks", "method": "A stack is periodic, with two abrupt interfaces on GaP(001), and has no native oxide, interlayer or hydrogen. No fixed charge is added. Both of the channel's faces end in Ga. The insulator has just enough extra anions to take the electrons of the faces' cut bonds. The insulator was melted and quenched between the faces by the learned potential PET-MAD, with every mass set to 25 u, under restraints that keep the channel whole, its back bonds free of anions, the anions apart and the film unpolarised. Then r²SCAN relaxed it for up to about eight steps at one k-point, with the channel's inner planes held, and lined up the two sides by the potentials at their atoms. The insulator's edges are medians over 4 cells of the glass alone, which PET-MAD quenched and r²SCAN relaxed. They are from PBE0 with 1/ε∞ of exact exchange, in one snapshot of PET-MAD's zero-point and 300 K vibrations. The channel's edges are HSE06's at r²SCAN's lattice, with the valence edge raised as spin–orbit coupling raises r²SCAN's. The code is our DFT code, but for the channel's lattice and spin–orbit shift and the glass's ε∞, which are VASP's. VASP is version 6.6.1, in our patched build r9 for the channel, and our patched build r10 for the permittivity. Stacks and cells of the glass are tested by their structures, with limits of our own, and those that fail are left out of the means. A stack fails if no chain of bonds leads through its insulator, if it holds a molecule of N₂, or if it partly crystallised. A cell of the glass fails for either of the last two reasons, and also counts as partly crystallised if neighbouring cations' bond-order vectors q₆ overlap by over 0.5 on average. One with a bond between two anions is also run in r²SCAN on 2×2×2 k-points, and fails unless it has a gap of at least 0.5 eV there. Any that fail several tests are counted under only one. The method's own check against measurements was made without these tests. PET-MAD gives forces in two ways, as the gradient of its energy and by a quicker direct prediction, which needn't agree with it. The glass alone was quenched with the gradient. The stacks, and the glasses in the method's own check against measurements, were quenched with the direct forces. On average, the middles of the stacks' films are 82% as dense as the glass. The optical permittivity is from r²SCAN in VASP.", "check_against_measurements": {"summary": "This method failed its check, against internal photoemission from one group on 12 channels and photoemission from seven groups on silicon. Between channels, a change in the insulator's conduction edge over the channel's valence edge was 0.68 eV off (root mean square), where 0.5 was allowed and predicting no change gives 0.70. A change of insulator was 0.69 eV off for electrons, against 0.64, and 0.87 for holes, against 0.92. Without silica, both were about twice as far off as predicting no change. Against internal photoemission, the conduction edges of insulators other than silica lay 0.5 eV too low on silicon, on average, and 0.5 eV too high on germanium. Barriers for holes were 0.7 eV too high on average, and Al₂O₃'s and HfO₂'s on silicon 0.9 to 2.3 eV too high. Nine of the alloy channels weren't compared, SiGe among them. The channel's gap, which the barrier for electrons subtracts, is unchecked, as are the density, the permittivity and the bonds.", "properties": {}}, "caveats": ["The potential feels no long-range field, and it sets where the ions near the interface end up, and so the interface's dipole. Melting eight pairs again in r²SCAN moved their mean barriers by up to 0.7 eV, and the standard errors leave that out.", "A stack has a gap if r²SCAN gives it over 0.3 eV at its one k-point. The others are averaged in, and the mean is unsound if they are the majority.", "By our own rule, a cell is partly crystallised if its cations' strongest Bragg peak is over half a perfect crystal's. Glassy ones have 0.15 to 0.4 of it, and some lie between.", "The hybrid's gaps of these glasses can miss those of real films by about 2 eV either way. Silica's is 9.9 eV against a measured 8.9 (Afanas'ev and Stesmans, 2000)."], "percent_of_stacks_with_a_gap": 100.0, "channel_gap_ev": 2.237, "values": {"electron_barrier_ev": 0.433, "hole_barrier_ev": 1.301, "insulator_gap_ev": 3.97, "density_g_cm3": 5.281, "optical_permittivity": 3.736}, "standard_errors_of_sampling": {"electron_barrier_ev": 0.182, "hole_barrier_ev": 0.091, "insulator_gap_ev": 0.14, "density_g_cm3": 0.078, "optical_permittivity": 0.028}, "standard_deviation_between_stacks_ev": 0.248, "with_the_glass_edges_from": {"r2scan": {"electron_barrier_ev": -0.087, "hole_barrier_ev": 0.267}, "hse06": {"electron_barrier_ev": 0.089, "hole_barrier_ev": 0.943}, "dielectric_dependent_pbe0_at_rest": {"electron_barrier_ev": 0.461, "hole_barrier_ev": 1.445}}, "tests_of_the_structures": {"stacks": {"calculated": 10, "passed": 8, "partly_crystallised": 2}, "cells_of_the_glass": {"calculated": 6, "passed": 4, "partly_crystallised": 2}}, "definitions": "The barrier for holes is the channel's valence edge less the insulator's, and that for electrons is the insulator's conduction edge less the channel's. By our own rule, the glass's valence edge passes over one filled level for every 20 anions, which in oxides usually puts it 0.2 to 0.7 eV under the highest, and with nitrogen can put it further. Its conduction edge passes over up to as many empty levels that are spread over fewer than ten atoms.", "run_times": ["r²SCAN and HSE06 on the channel's crystal in our DFT code (8 atoms): 15 s on 16 vCPUs (AMD EPYC).", "melt and quench of the insulator on the channel with PET-MAD, 10 runs (202 atoms): 414 to 1,475 s each on 16 vCPUs (AMD EPYC, Intel Xeon).", "r²SCAN relaxation of the stack in our DFT code, 10 runs (202 atoms): 231 to 744 s each on 16 vCPUs (AMD EPYC, Intel Xeon).", "melt, quench and vibrations of the glass with PET-MAD, on its energy's gradient, 6 runs (88 atoms): 2,094 to 2,319 s each on 4 vCPUs (AMD EPYC).", "r²SCAN relaxation of the glass in our DFT code, 6 runs (88 atoms): 248 to 737 s each on 16 vCPUs (AMD EPYC).", "levels of the glass in our DFT code, once with HSE06 and twice with dielectric-dependent PBE0, 6 runs (88 atoms): 301 to 802 s each on 16 vCPUs (AMD EPYC, Intel Xeon)."]}